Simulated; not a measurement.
{"formula": "Cs2SnF6", "space_group": "P-3m1", "property": "relaxed structure and formation energy", "method": {"name": "r²SCAN", "program": "dft", "known_error": "On oxides and halides in our tests, it missed measured formation enthalpies by 0.07 eV per atom and volumes by 1% on average. Its competing phases and elements may have used one too. Put on one zero, their energies agreed within 0.13 meV per atom in nine of ten, but about one magnetic run in fifty ended in another state."}, "notes": ["A learned potential took the relaxation's first steps, and DFT finished it. No distortion of lower symmetry was looked for, except any that an order of spins or orbitals brings, so the crystal may be unstable against one.", "The values with spin–orbit coupling rest on a further run, with no atom moved. All the others leave it out.", "The hull is built from a list of measured and predicted phases of these elements, in the same method. Most of those were relaxed by a learned potential and then loosely by DFT, which in a few left the potential's cell as it was.", "The formation energy is relative to bcc Cs, grey Sn and F₂ molecules.", "The gap of a halide in r²SCAN is typically 25 to 35% too narrow, by our tests."], "structure": {"cell": {"a": 6.328, "c": 4.998}, "sites": [["Cs", "2d", "1/3", "2/3", 0.3019], ["Sn", "1a", 0, 0, 0], ["F", "6i", 0.1504, 0.8496, 0.7809]], "relaxed_in": "r²SCAN", "before_relaxation": {"source": "a calculated one from the Materials Project", "space_group": "P-3m1", "cell": {"a": 6.304, "c": 5.004}, "sites": [["Cs", "2d", "1/3", "2/3", 0.3031], ["Sn", "1a", 0, 0, 0], ["F", "6i", 0.1517, 0.8483, 0.781]]}}, "values": {"formation_energy_eV_per_atom": -3.016, "energy_above_hull_meV_per_atom": 0, "cohesive_energy_eV_per_atom": 4.12, "band_gap_eV": 6.65, "gap_is_direct": true, "least_direct_gap_eV": 6.65, "density_g_per_cm3": 4.78, "volume_Å3_per_atom": 19.26, "magnetic_order": "none", "formation_energy_with_spin_orbit_eV_per_atom": -3.013, "band_gap_with_spin_orbit_eV": 6.63, "least_direct_gap_with_spin_orbit_eV": 6.63, "dimensions_of_bonding": 3, "is_polar": false, "nearest_neighbours_Å": {"Sn–F": 1.98, "Cs–F": 3.12}, "neighbours": {"Cs": "12 F (3 at 3.12, 6 at 3.20 and 3 at 3.29 Å) [CsF₁₂ anticuboctahedron]", "Sn": "6 F at 1.98 Å [SnF₆ octahedron]", "F": "1 Sn at 1.98 Å and 4 Cs (1 at 3.12, 2 at 3.20 and 1 at 3.29 Å)"}, "shortest_distances_of_other_pairs_Å": {"Cs–Sn": 3.95}, "lowest_mixture_of_other_formulas": [{"formula": "Cs3SnF7", "space_group": "P4/mbm", "share_of_atoms": 0.611, "formation_energy_eV_per_atom": -2.983, "structure_is_by_analogy": true}, {"formula": "CsSnF5", "space_group": "Cc", "share_of_atoms": 0.389, "formation_energy_eV_per_atom": -2.897, "structure_is_from": "our own calculations"}], "energy_above_that_mixture_meV_per_atom": -66}, "notes_on_the_results": {"notes": ["Learned potentials relaxed some other structures of this formula and put them higher, and DFT didn't calculate them, so one may still be lower. The nearest are in space groups Fm-3m and P4_2/mnm, and are estimated to lie about 25 and 55 meV per atom higher.", "The relaxed crystal is itself among the listed phases, one from the Materials Project, and the Materials Project or the COD lists a sample in its space group.", "No moments survive from a start with parallel spins.", "The band gap is direct, at Γ. The valence bands are as high at a point near k = (0, 0, 0.19), to within 0.01 eV. Here k is in the reciprocal axes of the conventional cell."]}, "run_times": {"relaxation_and_ground_state": ["r²SCAN single point, 3 runs (9 atoms): from 4 s (80 k-points, spin-polarised) to 10 s (48 k-points) on 4 vCPUs, summing to 20 s.", "r²SCAN relaxation (9 atoms, 80 k-points, 5 steps): 4 s on 4 vCPUs (AMD EPYC 9R45).", "r²SCAN single point with band energies, 2 runs (9 atoms, 80 k-points): 4 s (bands at 9 k-points) and 6 s (bands at 69 k-points) on 4 vCPUs (AMD EPYC 9R45).", "r²SCAN+SOC single point with band energies (9 atoms, 48 k-points, bands at 10 k-points): 18 s on 4 vCPUs (Intel Xeon).", "Together these used 3.5 vCPU-minutes."]}}